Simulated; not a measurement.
{"formula": "Ag6BrCl5", "space_group": "P3m1", "property": "spin–orbit splittings at the band edges", "method": {"name": "r²SCAN with spin–orbit coupling", "program": "dft", "known_error": "In our tests on 11 semiconductors with no atom heavier than tellurium, r²SCAN's split-off energies were typically 5% under the measured ones (in Carrier and Wei, arXiv:cond-mat/0403409), while its gaps are usually too narrow, and its spin splittings have had only one test against measurement (Sakano et al., arXiv:1205.3005)."}, "notes": ["The bands, and so the gap, were made self-consistent with spin–orbit coupling, with no atom moved.", "The remaining notes are on the crystal's structure and ground state.", "r²SCAN+rVV10 puts Cu's and Ag's filled d levels too high, so such a compound's gap is typically 1 to 2 eV too narrow, and can close."], "caution": "The crystal's structure or ground state is in some doubt; see the notes after the results.", "values": {"r²SCAN_gap_without_the_coupling_eV": 1.48, "r²SCAN_gap_with_the_coupling_eV": 1.38, "valence_top_at": "Γ", "conduction_bottom_at": "Γ", "valence_spin_splitting_meV": 0, "valence_spin_splitting_coefficient_α_eV_Å": "under 0.05", "conduction_spin_splitting_meV": 0, "conduction_spin_splitting_coefficient_α_eV_Å": "under 0.05"}, "structure": {"cell": {"a": 4.475, "c": 17.155}, "sites": [["Ag", "1a", 0, 0, 0], ["Ag", "1a", 0, 0, 0.3263], ["Ag", "1a", 0, 0, 0.656], ["Ag", "1b", "1/3", "2/3", 0.1693], ["Ag", "1b", "1/3", "2/3", 0.8092], ["Ag", "1c", "2/3", "1/3", 0.4933], ["Br", "1a", 0, 0, 0.8313], ["Cl", "1a", 0, 0, 0.1657], ["Cl", "1a", 0, 0, 0.4921], ["Cl", "1b", "1/3", "2/3", 0.6477], ["Cl", "1b", "1/3", "2/3", 1.0029], ["Cl", "1c", "2/3", "1/3", 0.3283]], "relaxed_in": "r²SCAN+rVV10", "starting_structure": "a calculated one, made by putting other elements into a structure from the Materials Project or the Crystallography Open Database and relaxing it with the learned potential PET-OMat"}, "ground_state": {"method": "r²SCAN+rVV10", "program": "dft", "energy_above_hull_meV_per_atom": 81, "magnetic_order": "none"}, "notes_on_the_results": {"notes": ["Without the coupling, neither edge is a threefold level that lies clear of the other bands, so no split-off energy is given.", "Spins at the valence edge: the band's two branches lie within 1 meV of each other. Near Γ they have no splitting that is linear in k, or one with a coefficient under 0.05 eV Å. The fit gives about 0.025, which is too small to be resolved here.", "Spins at the conduction edge: the band's two branches lie within 1 meV of each other. Near Γ they have no splitting that is linear in k, or one with a coefficient under 0.05 eV Å.", "The remaining notes are on the crystal's structure and ground state.", "The crystal's relaxation moved far from the starting structure.", "The crystal's strongest bonds, judged by their lengths, formed layers before its relaxation, and now form a three-dimensional network.", "Another structure of this formula, one from Alexandria in space group C2/m, lies 80 meV per atom below the crystal."]}, "run_times": {"this_property": ["r²SCAN single point, 2 runs (12 atoms): 6 s (36 k-points) and 15 s (225 k-points) on 4 vCPUs (Intel Xeon).", "r²SCAN single point with band energies, 2 runs (12 atoms, 36 k-points): 9 s (bands at 8 k-points) and 21 s (bands at 50 k-points) on 4 vCPUs (AMD EPYC).", "r²SCAN+SOC single point with band energies (12 atoms, 36 k-points, with a search for the band edges over many further k-points): 55 s on 16 vCPUs (Intel Xeon).", "Together these used 18 vCPU-minutes."]}}